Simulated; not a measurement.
{"formula": "Mg4PdAgAu2", "space_group": "R-3m", "property": "electric field gradients and quadrupole couplings", "method": {"name": "r²SCAN", "program": "dft", "known_error": "In our tests on 74 crystals, 83 quadrupole couplings of various elements lay typically 10% from the measured ones, and within 25% four times in five, though small ones can be far off."}, "notes": ["Spin–orbit coupling is left out, which can move the gradients at and beside Au. In our tests it moved some heavy elements' by next to nothing, and Bi's in Bi₂Se₃ by over half."], "caution": "Some of these results are doubtful; see the notes after them.", "structure": {"cell": {"a": 4.586, "c": 22.533}, "sites": [["Mg", "6c", 0, 0, 0.1223], ["Mg", "6c", 0, 0, 0.3725], ["Pd", "3a", 0, 0, 0], ["Ag", "3b", 0, 0, 0.5], ["Au", "6c", 0, 0, 0.2494]], "relaxed_in": "r²SCAN", "starting_structure": "a calculated one from the Alexandria database"}, "values": {"sites": null}, "ground_state": {"method": "r²SCAN", "program": "dft", "energy_above_hull_meV_per_atom": 0, "magnetic_order": "none"}, "notes_on_the_results": {"notes": ["The gradients are for atoms at rest. Vzz is the tensor's principal value of largest size, in 10²¹ V/m², and η its asymmetry. C_Q is the size of eQVzz/h, for ¹⁹⁷Au, which has spin 3/2 and Q = +547 mb (Stone, IAEA, INDC(NDS)-0833, 2021). A site's number counts its element's sites in the structure's order. None is given as a value, since a gradient at Au didn't settle.", "The gradient at Au didn't settle, since its Vzz of about −0.18 changes by 0.04 on a coarser mesh of k-points.", "Vzz at other sites: Mg1 −0.28, Mg2 +0.35, Pd −0.57, Ag +0.70.", "At another element's site that isn't called unsure, a coarser mesh of k-points may change the gradient by up to a quarter, or by 0.04 × 10²¹ V/m² where it is small."]}, "run_times": {"this_property": ["r²SCAN single point with electric field gradients (8 atoms, 2,916 k-points, 800 eV cutoff): 26 s on 16 vCPUs (AMD EPYC).", "r²SCAN single point with electric field gradients (8 atoms, 1,372 k-points, 800 eV cutoff): 58 s on 4 vCPUs (AMD EPYC).", "Together these used 11 vCPU-minutes."]}}